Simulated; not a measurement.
{"formula": "NaLa2RuO6", "space_group": "P2_1/c", "property": "infrared spectrum", "method": {"name": "r²SCAN, from the harmonic vibrations at Γ and the Born charges, with those charges from Berry phases, and with the electronic permittivity in HSE06", "program": "dft", "known_error": "In our tests of r²SCAN on 200 measured infrared and Raman lines of 41 crystals, half of the frequencies were within 1.6% and nine in ten within 7%, soft ones worst, but no intensity was compared with a measurement; none of those tests was on a magnet."}, "notes": ["In our tests HSE06's electronic permittivity was 5% below the measured one in MnO, and 7 to 25% below PBEsol+U's in four oxides.", "By symmetry, the optical modes are 12Ag + 12Bg, seen in Raman spectra alone; and 17Au + 16Bu, seen in infrared spectra alone.", "Only a few kinds of bond are examined in naming a mode's motion, so it may also stretch others.", "The lines are at their harmonic, transverse frequencies. Stability away from Γ wasn't calculated. Intensities are areas, averaged over directions and for a mole of the formula as it's written. A relative one has the largest as 100, and is null where symmetry forbids the line. Brackets give the direction of the field that is absorbed. Only the main shares of the kinetic energy are given.", "The remaining notes are on the crystal's structure and ground state.", "r²SCAN can choose the wrong magnetic order, or give one to a crystal that really has none."], "caution": "Some of these results are doubtful; see the notes after them.", "structure": {"cell": {"a": 5.604, "b": 5.929, "c": 9.745, "beta": 124.61}, "sites": [["Na", "2a", 0, 0, 0], ["La", "4e", 0.2317, 0.0641, 0.7476], ["Ru", "2d", 0.5, 0, 0.5], ["O", "4e", 0.1657, 0.1759, 0.4518], ["O", "4e", 0.2692, 0.7221, 0.4393], ["O", "4e", 0.3748, 0.041, 0.2693]], "relaxed_in": "r²SCAN", "starting_structure": "a measured one from the Crystallography Open Database"}, "values": {"infrared_active_lines": 33, "strongest_line_cm-1": 376, "its_intensity_km_per_mol": 1240, "total_intensity_km_per_mol": 9674, "highest_polar_longitudinal_frequency_cm-1": 682, "lines": [{"frequency_cm-1": 74, "symmetry": "Au (∥ b)", "relative_intensity": 0, "raman_active": false, "kinetic_energy": "La 77%"}, {"frequency_cm-1": 94, "symmetry": "Ag", "relative_intensity": null, "raman_active": true, "kinetic_energy": "La 92%"}, {"frequency_cm-1": 95, "symmetry": "Bg", "relative_intensity": null, "raman_active": true, "kinetic_energy": "La 92%"}, {"frequency_cm-1": 97, "symmetry": "Au (∥ b)", "relative_intensity": 0, "raman_active": false, "kinetic_energy": "La 80%"}, {"frequency_cm-1": 109, "symmetry": "Bu (⊥ b)", "relative_intensity": 0, "raman_active": false, "kinetic_energy": "La 68%, Ru 24%"}, {"frequency_cm-1": 121, "symmetry": "Ag", "relative_intensity": null, "raman_active": true, "kinetic_energy": "La 90%"}, {"frequency_cm-1": 122, "symmetry": "Ag", "relative_intensity": null, "raman_active": true, "kinetic_energy": "La 82%, O 18%"}, {"frequency_cm-1": 131, "symmetry": "Bg", "relative_intensity": null, "raman_active": true, "kinetic_energy": "La 73%, O 27%"}, {"frequency_cm-1": 137, "symmetry": "Bu (⊥ b)", "relative_intensity": 44, "raman_active": false, "kinetic_energy": "O 39%, La 38%, Ru 20%", "motion": "stretches La–O"}, {"frequency_cm-1": 150, "symmetry": "Bg", "relative_intensity": null, "raman_active": true, "kinetic_energy": "La 91%"}, {"frequency_cm-1": 150, "symmetry": "Au (∥ b)", "relative_intensity": 2, "raman_active": false, "kinetic_energy": "O 32%, Ru 30%, La 24%"}, {"frequency_cm-1": 153, "symmetry": "Bu (⊥ b)", "relative_intensity": 18, "raman_active": false, "kinetic_energy": "Ru 38%, La 26%, O 21%", "motion": "shifts RuO₆ groups"}, {"frequency_cm-1": 157, "symmetry": "Bu (⊥ b)", "relative_intensity": 39, "raman_active": false, "kinetic_energy": "La 38%, O 32%, Ru 23%"}, {"frequency_cm-1": 164, "symmetry": "Au (∥ b)", "relative_intensity": 12, "raman_active": false, "kinetic_energy": "Ru 48%, O 28%", "motion": "shifts RuO₆ groups"}, {"frequency_cm-1": 170, "symmetry": "Au (∥ b)", "relative_intensity": 27, "raman_active": false, "kinetic_energy": "Ru 38%, La 35%, O 22%"}, {"frequency_cm-1": 189, "symmetry": "Bg", "relative_intensity": null, "raman_active": true, "kinetic_energy": "O 84%, La 16%", "motion": "turns RuO₆ groups"}, {"frequency_cm-1": 199, "symmetry": "Ag", "relative_intensity": null, "raman_active": true, "kinetic_energy": "O 75%, La 25%", "motion": "turns RuO₆ groups"}, {"frequency_cm-1": 228, "symmetry": "Ag", "relative_intensity": null, "raman_active": true, "kinetic_energy": "O 93%", "motion": "turns RuO₆ groups"}, {"frequency_cm-1": 233, "symmetry": "Au (∥ b)", "relative_intensity": 18, "raman_active": false, "kinetic_energy": "Na 71%, O 20%"}, {"frequency_cm-1": 237, "symmetry": "Bg", "relative_intensity": null, "raman_active": true, "kinetic_energy": "O 92%", "motion": "turns RuO₆ groups"}, {"frequency_cm-1": 246, "symmetry": "Bu (⊥ b)", "relative_intensity": 4, "raman_active": false, "kinetic_energy": "Na 76%"}, {"frequency_cm-1": 249, "symmetry": "Au (∥ b)", "relative_intensity": 3, "raman_active": false, "kinetic_energy": "O 53%, Na 43%", "motion": "stretches La–O"}, {"frequency_cm-1": 255, "symmetry": "Bu (⊥ b)", "relative_intensity": 20, "raman_active": false, "kinetic_energy": "Na 79%, O 16%"}, {"frequency_cm-1": 264, "symmetry": "Bg", "relative_intensity": null, "raman_active": true, "kinetic_energy": "O 86%", "motion": "turns RuO₆ groups"}, {"frequency_cm-1": 271, "symmetry": "Au (∥ b)", "relative_intensity": 5, "raman_active": false, "kinetic_energy": "O 45%, Na 42%"}, {"frequency_cm-1": 277, "symmetry": "Ag", "relative_intensity": null, "raman_active": true, "kinetic_energy": "O 97%", "motion": "turns RuO₆ groups"}, {"frequency_cm-1": 282, "symmetry": "Bu (⊥ b)", "relative_intensity": 26, "raman_active": false, "kinetic_energy": "Na 60%, O 34%"}, {"frequency_cm-1": 289, "symmetry": "Au (∥ b)", "relative_intensity": 3, "raman_active": false, "kinetic_energy": "Na 77%, O 16%"}, {"frequency_cm-1": 292, "symmetry": "Bu (⊥ b)", "relative_intensity": 4, "raman_active": false, "kinetic_energy": "O 73%, Ru 15%", "motion": "bends RuO₆ groups"}, {"frequency_cm-1": 308, "symmetry": "Au (∥ b)", "relative_intensity": 2, "raman_active": false, "kinetic_energy": "O 85%", "motion": "bends RuO₆ groups"}, {"frequency_cm-1": 319, "symmetry": "Au (∥ b)", "relative_intensity": 17, "raman_active": false, "kinetic_energy": "O 74%", "motion": "bends RuO₆ groups"}, {"frequency_cm-1": 320, "symmetry": "Bu (⊥ b)", "relative_intensity": 0, "raman_active": false, "kinetic_energy": "O 84%", "motion": "bends RuO₆ groups"}, {"frequency_cm-1": 340, "symmetry": "Bu (⊥ b)", "relative_intensity": 10, "raman_active": false, "kinetic_energy": "O 42%, Ru 28%, Na 27%", "motion": "bends RuO₆ groups"}, {"frequency_cm-1": 356, "symmetry": "Ag", "relative_intensity": null, "raman_active": true, "kinetic_energy": "O 99%", "motion": "bends RuO₆ groups"}, {"frequency_cm-1": 362, "symmetry": "Au (∥ b)", "relative_intensity": 33, "raman_active": false, "kinetic_energy": "O 67%, Ru 29%", "motion": "bends RuO₆ groups"}, {"frequency_cm-1": 366, "symmetry": "Bu (⊥ b)", "relative_intensity": 71, "raman_active": false, "kinetic_energy": "O 78%, Ru 20%", "motion": "bends RuO₆ groups"}, {"frequency_cm-1": 374, "symmetry": "Bg", "relative_intensity": null, "raman_active": true, "kinetic_energy": "O 97%", "motion": "bends RuO₆ groups"}, {"frequency_cm-1": 376, "symmetry": "Bu (⊥ b)", "relative_intensity": 100, "raman_active": false, "kinetic_energy": "O 71%, Ru 25%", "motion": "bends RuO₆ groups"}, {"frequency_cm-1": 391, "symmetry": "Ag", "relative_intensity": null, "raman_active": true, "kinetic_energy": "O 100%", "motion": "bends RuO₆ groups"}, {"frequency_cm-1": 396, "symmetry": "Au (∥ b)", "relative_intensity": 43, "raman_active": false, "kinetic_energy": "O 82%", "motion": "bends RuO₆ groups"}, {"frequency_cm-1": 409, "symmetry": "Ag", "relative_intensity": null, "raman_active": true, "kinetic_energy": "O 100%", "motion": "bends RuO₆ groups"}, {"frequency_cm-1": 410, "symmetry": "Bg", "relative_intensity": null, "raman_active": true, "kinetic_energy": "O 99%", "motion": "bends RuO₆ groups"}, {"frequency_cm-1": 433, "symmetry": "Au (∥ b)", "relative_intensity": 5, "raman_active": false, "kinetic_energy": "O 89%", "motion": "bends RuO₆ groups"}, {"frequency_cm-1": 458, "symmetry": "Bu (⊥ b)", "relative_intensity": 3, "raman_active": false, "kinetic_energy": "O 93%", "motion": "bends RuO₆ groups"}, {"frequency_cm-1": 464, "symmetry": "Bg", "relative_intensity": null, "raman_active": true, "kinetic_energy": "O 100%", "motion": "bends RuO₆ groups"}, {"frequency_cm-1": 509, "symmetry": "Bu (⊥ b)", "relative_intensity": 23, "raman_active": false, "kinetic_energy": "O 90%", "motion": "stretches Ru–O antisymmetrically"}, {"frequency_cm-1": 512, "symmetry": "Ag", "relative_intensity": null, "raman_active": true, "kinetic_energy": "O 100%", "motion": "stretches Ru–O antisymmetrically"}, {"frequency_cm-1": 514, "symmetry": "Au (∥ b)", "relative_intensity": 85, "raman_active": false, "kinetic_energy": "O 88%", "motion": "stretches Ru–O antisymmetrically"}, {"frequency_cm-1": 537, "symmetry": "Ag", "relative_intensity": null, "raman_active": true, "kinetic_energy": "O 100%", "motion": "stretches Ru–O antisymmetrically"}, {"frequency_cm-1": 539, "symmetry": "Bu (⊥ b)", "relative_intensity": 96, "raman_active": false, "kinetic_energy": "O 87%", "motion": "stretches Ru–O antisymmetrically"}, {"frequency_cm-1": 543, "symmetry": "Bg", "relative_intensity": null, "raman_active": true, "kinetic_energy": "O 100%", "motion": "stretches Ru–O antisymmetrically"}, {"frequency_cm-1": 551, "symmetry": "Au (∥ b)", "relative_intensity": 9, "raman_active": false, "kinetic_energy": "O 84%", "motion": "stretches Ru–O antisymmetrically"}, {"frequency_cm-1": 555, "symmetry": "Bu (⊥ b)", "relative_intensity": 57, "raman_active": false, "kinetic_energy": "O 83%, Ru 15%", "motion": "stretches Ru–O antisymmetrically"}, {"frequency_cm-1": 582, "symmetry": "Bg", "relative_intensity": null, "raman_active": true, "kinetic_energy": "O 99%", "motion": "stretches Ru–O antisymmetrically"}, {"frequency_cm-1": 606, "symmetry": "Au (∥ b)", "relative_intensity": 2, "raman_active": false, "kinetic_energy": "O 81%, Ru 19%", "motion": "stretches Ru–O antisymmetrically"}, {"frequency_cm-1": 670, "symmetry": "Bg", "relative_intensity": null, "raman_active": true, "kinetic_energy": "O 100%", "motion": "stretches Ru–O symmetrically"}, {"frequency_cm-1": 675, "symmetry": "Ag", "relative_intensity": null, "raman_active": true, "kinetic_energy": "O 100%", "motion": "stretches Ru–O symmetrically"}]}, "ground_state": {"method": "r²SCAN", "program": "dft", "energy_above_hull_meV_per_atom": 0, "magnetic_order": "antiferromagnetic"}, "notes_on_the_results": {"notes": ["The second strongest line, at 539 cm⁻¹, is 96% as strong as the strongest, so a small error could make them change places.", "The Born charges, as means over directions and each element's atoms, are 1.26 for Na, 4.26 for La, 5.32 for Ru and −2.52 for O. A line's dipole needn't follow from the mean Born charges, since their principal values run from −4.05 to −1.42 for O.", "The remaining notes are on the crystal's structure and ground state.", "Without a U, the gap in r²SCAN of a compound with moments on an open d shell can be several times too narrow.", "The ground state leaves out spin–orbit coupling, which is strong on Ru, and can change or remove the moments, and with them the order and any gap."]}, "run_times": {"this_property": ["r²SCAN finite-difference Γ-point phonons with their ground state (20 atoms, 60 k-points, spin-polarised): 13 min on 16 vCPUs (Intel Xeon).", "r²SCAN single point with Berry-phase polarisation, 31 runs (20 atoms, 100 k-points, spin-polarised): 17 to 33 s each on 16 vCPUs (AMD EPYC), summing to 14 min.", "HSE06 single point (20 atoms, 24 k-points, spin-polarised): 37 s on 16 vCPUs (AMD EPYC).", "HSE06 DFPT permittivity and Born charges with their ground state (20 atoms, 24 k-points, further k-points of its own for the field's response, spin-polarised): 7.4 min on 32 vCPUs (AMD EPYC).", "Together these used 11 vCPU-hours."]}}